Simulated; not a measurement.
{"formula": "CoTa2O6", "space_group": "P4_2/mnm", "property": "the electronic and static permittivities, Born charges and optical vibrations at Γ", "method": {"name": "the dielectric response, starting from the crystal as relaxed in BLYP", "program": "our DFT code", "run_in": "BLYP", "as_run": ["Our DFT code calculated the response to a field and the vibrations at Γ by perturbation theory in BLYP, for the relaxed crystal, in its magnetic order and averaged over that order's domains."], "by_quantity": ["birefringence: BLYP, of the electrons alone, at long wavelengths; in size", "refractive index: BLYP, of the electrons alone, at long wavelengths"], "in_general": "Perturbation theory gives the electronic permittivity and, except in most magnets, the Born charges. Where it can't take the ground state's functional, another stands in. Harmonic vibrations give the ions' part. Against measurements, r²SCAN's electronic permittivity was typically 5% off (HSE06's 2%), at worst 31% high or 66% low, and the top frequency 3%. Across 120 crystals, r²SCAN's static permittivity was typically 4% off below 20, and 21% above. Our DFT code gives the electrons' response and force constants. A repeat uses VASP. Our own scripts take slopes where runs give only forces or Berry phases, impose symmetry and sum rules, find the modes, and apply Gonze and Lee's formulas.", "caveats": ["In our tests r²SCAN's ε∞ was 7% above measurement in GaAs, but 29% in Cu₂O, whose band edge has d states."]}, "notes": ["Our DFT code calculated the response to a field and the vibrations at Γ by perturbation theory in BLYP, for the relaxed crystal, in its magnetic order and averaged over that order's domains."], "caution": "Some of these results are doubtful; see the notes after them.", "structure": {"cell": {"a": 4.842, "c": 9.238}, "sites": [["Co", "2a", 0, 0, 0], ["Ta", "4e", 0, 0, 0.33], ["O", "4f", 0.312, 0.312, 0], ["O", "8j", 0.2947, 0.2947, 0.323]], "relaxed_in": "BLYP", "starting_structure": "a measured one from the Crystallography Open Database"}, "values": {"electronic_permittivity": 6.55, "static_permittivity": 40.5, "refractive_index": 2.56, "birefringence": 0.081, "lowest_optical_vibration_at_Γ_in_cm⁻¹": 27, "highest_vibration_at_Γ_without_the_longitudinal_shift_in_cm⁻¹": 823, "highest_vibration_at_Γ_with_the_longitudinal_shift_in_cm⁻¹": 823}, "notes_on_the_results": {"notes": ["Electronic permittivity ε∞, with the ions held: 6.41 in the plane of a and b and 6.83 along c, with a mean of 6.55. Well below the gap and above the vibrations, the mean gives a refractive index of 2.560, and the birefringence is 0.081, with the higher index for a field along c. In BLYP, whose gaps are usually too narrow, the least direct gap is only 0.67 eV, so the index and the figures that follow from it may be too large. In our tests r²SCAN's ε∞ was 7% above measurement in GaAs, but 29% in Cu₂O, whose band edge has d states.", "Born charges in e, as means over directions: Co +2.37 (principal values +1.86, +2.08 and +3.16), Ta +7.59 (principal values +6.39, +8.18 and +8.19), O1 −2.83 (principal values −4.03, −3.23 and −1.23), O2 −2.97 (principal values −5.36, −2.25 and −1.30).", "Static permittivity, with the ions free and the cell held: 41.1 in the plane of a and b and 39.4 along c, with a mean of 40.5. Of the 34.0 that the ions add to the mean, 13.4 comes from the vibration at 195 cm⁻¹ (kinetic energy 50% Ta and 41% O), 10.6 from that at 248 cm⁻¹ (81% O and 15% Ta) and 4.43 from that at 225 cm⁻¹ (53% O, 30% Ta and 17% Co). The lowest vibration that adds 0.1 or more is at 116 cm⁻¹ (74% Co and 24% Ta), and adds 1.01. The polar vibrations' mean frequency, weighted by what each adds and taken over inverse squares, is 212 cm⁻¹.", "Optical vibrations at Γ, without the longitudinal shift, run from 27 to 823 cm⁻¹, and number 51. The lowest one's kinetic energy is 99% Ta, and the highest one's 99% O. With the field that a long polar wave brings, the polar vibrations reach 809 cm⁻¹ at most, so the highest frequency is still the 823 of one that isn't polar."], "on_the_method": {"caveats": ["In BLYP, whose gaps are usually too narrow, the least direct gap is only 0.67 eV, so the index and the figures that follow from it may be too large."]}}, "run_times": {"this_calculation": ["Our DFT code, BLYP DFPT Γ-point phonons, permittivity and Born charges with their ground state (36 atoms, 90 k-points, 360-point k-mesh for the field's response in a reduced basis, spin-polarised): 2.0 h on 32 vCPUs (AMD EPYC)."]}}